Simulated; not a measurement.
{"formula": "NH4Sb4F13", "space_group": "I-4", "property": "electric field gradients and quadrupole couplings", "method": {"name": "r²SCAN", "program": "dft", "known_error": "In our tests on 74 crystals, 83 quadrupole couplings of various elements lay typically 10% from the measured ones, and within 25% four times in five, though small ones can be far off."}, "notes": ["The gradients are for atoms at rest. Vzz is the tensor's principal value of largest size. A coupling is the size of eQVzz/h, for the isotope's tabulated quadrupole moment Q (Stone, IAEA, INDC(NDS)-0833, 2021). A site's number counts its element's sites in the structure's order.", "Spin–orbit coupling is left out, which can move the gradients at and beside Sb. In our tests it moved some heavy elements' by next to nothing, and Bi's in Bi₂Se₃ by over half.", "Our tests had no ²H, and no ¹⁴N in a molecule. Where water or a CH₃, NH₃ or NH₄ group turns, a measured coupling is an average, and can be far smaller.", "The remaining notes are on the crystal's structure and ground state.", "In a crystal of molecules, the gap in r²SCAN was typically 35 to 45% narrower than by G₀W₀ in our tests."], "values": {"sites": {"N": {"Vzz_1e21_V_per_m2": -0.3, "asymmetry": 0.0, "isotope": "14N", "quadrupole_coupling_size_MHz": 0.146, "highest_NQR_line_MHz": 0.11}, "H": {"Vzz_1e21_V_per_m2": 3.09, "asymmetry": 0.01, "isotope": "2H", "quadrupole_coupling_size_MHz": 0.214, "highest_NQR_line_MHz": 0.161}, "Sb": {"Vzz_1e21_V_per_m2": -36.5, "asymmetry": 0.08, "Vzz_axis": "at right angles to c", "isotope": "121Sb", "quadrupole_coupling_size_MHz": 479, "highest_NQR_line_MHz": 144}, "F1": {"Vzz_1e21_V_per_m2": 1.43, "asymmetry": 0.0}, "F2": {"Vzz_1e21_V_per_m2": 11.4, "asymmetry": 0.09}, "F3": {"Vzz_1e21_V_per_m2": 11.0, "asymmetry": 0.23}, "F4": {"Vzz_1e21_V_per_m2": 11.5, "asymmetry": 0.15}}}, "structure": {"cell": {"a": 9.541, "c": 6.489}, "sites": [["N", "2a", 0, 0, 0], ["H", "8g", 0.0362, 0.0787, 0.0926], ["Sb", "8g", 0.0234, 0.7012, 0.497], ["F", "2c", 0, 0.5, 0.25], ["F", "8g", 0.0833, 0.6327, 0.9044], ["F", "8g", 0.0728, 0.1502, 0.6554], ["F", "8g", 0.0961, 0.2316, 0.2725]], "relaxed_in": "r²SCAN", "starting_structure": "a calculated one from the Open Quantum Materials Database"}, "ground_state": {"method": "r²SCAN", "program": "dft", "energy_above_hull_meV_per_atom": 0, "magnetic_order": "none"}, "notes_on_the_results": {"notes": ["Among the atoms of Sb, Vzz lies along 4 different directions.", "By Löwdin's projections, Sb's p orbital along the axis of Vzz holds 0.65 electrons, and the two across it 0.41 each on average. These counts move charge from anions to cations, so they compare only between sites with like neighbours, and to about 0.03 electron. In our tests such counts followed large changes of a gradient, but not always those of about 10%."]}, "run_times": {"this_property": ["r²SCAN single point with electric field gradients (22 atoms, 160 k-points): 10 s on 16 vCPUs (Intel Xeon).", "r²SCAN single point (22 atoms, 160 k-points): 26 s on 16 vCPUs (Intel Xeon).", "Together these used 9.6 vCPU-minutes."]}}